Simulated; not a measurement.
{"formula": "KSr3Cu4Cl12", "space_group": "R32", "property": "relaxed structure and formation energy", "method": {"name": "r²SCAN+U+rVV10 (U = 3 eV on Cu)", "program": "dft", "known_error": "On oxides, oxysalts and halides of mono- and divalent Cu in our tests, each left out of the fit of its elements' energies, it missed measured formation enthalpies by 0.02 eV per atom on average. Its competing phases and elements may have used any of our builds. Put on one zero, their energies agreed within 0.13 meV per atom in nine of ten, but about one magnetic run in fifty ended in another state."}, "notes": ["A learned potential took the relaxation's first steps, and DFT finished it. No distortion of lower symmetry was looked for, except any that an order of spins or orbitals brings, so the crystal may be unstable against one.", "The hull is built from a list of measured and predicted phases of these elements, in the same method. Most of those were relaxed by a learned potential and then loosely by DFT, which in a few left the potential's cell as it was.", "The energies of the metals with a U, and of O₂, F₂ and Cl₂, each have a shift that is fitted to measured formation enthalpies.", "The states at the Fermi level are averaged over about 0.1 eV.", "A label such as Cu1 counts that element's sites, in the structure's order.", "The formation energy is relative to bcc K, fcc Sr (ferromagnetic in r²SCAN+rVV10, unlike the real metal; the moments lower that metal by about 8 meV per Sr atom), Cu's fitted energy and Cl₂'s fitted energy.", "Our list of phases has no other structure of this formula, so none was compared.", "r²SCAN+U+rVV10 can choose the wrong magnetic order, or give one to a crystal that really has none."], "caution": "Some of these results are doubtful; see the notes after them.", "values": {"formation_energy_eV_per_atom": -1.713, "energy_above_hull_meV_per_atom": 131, "band_gap_eV": 0.0, "states_at_fermi_level_per_eV_per_atom": 0.65, "unenhanced_sommerfeld_coefficient_mJ_per_K2_per_mol_of_atoms": 1.54, "density_g_per_cm3": 2.68, "volume_Å3_per_atom": 30.38, "magnetic_order": "ferromagnetic", "kind_of_order_is_decided_in_this_method": false, "net_moment_μB_per_formula_unit": 1.0, "dimensions_of_bonding": 3, "is_polar": false, "nearest_neighbours_Å": {"Cu–Cl": 2.19, "Sr–Cl": 2.83, "K–Cl": 3.21}, "neighbours": {"K": "6 Cl at 3.21 Å [distorted KCl₆ trigonal prism]", "Sr": "6 Cl (2 at 2.83, 2 at 2.86 and 2 at 2.92 Å) [SrCl₆ octahedron, angles 77 to 109°]", "Cu1 and Cu2": "3 Cl at 2.19 to 2.28 Å [distorted CuCl₃ trigonal plane]", "Cl1 and Cl2": "1 Cu at 2.20 to 2.28 Å and 2 Sr at 2.83 to 2.92 Å", "Cl3": "1 Cu at 2.19 Å, 1 Sr at 2.86 Å and 1 K at 3.21 Å"}, "lowest_mixture_of_other_formulas": [{"formula": "SrCl2", "space_group": "Pnma", "share_of_atoms": 0.45, "formation_energy_eV_per_atom": -2.857, "structure_is_by_analogy": true}, {"formula": "CuCl", "space_group": "P6_3mc", "share_of_atoms": 0.3, "formation_energy_eV_per_atom": -0.717, "structure_is_from": "the Materials Project"}, {"formula": "KCuCl3", "space_group": "P2_1/c", "share_of_atoms": 0.25, "formation_energy_eV_per_atom": -1.373, "structure_is_from": "the Materials Project"}], "energy_above_that_mixture_meV_per_atom": 131}, "structure": {"cell": {"a": 14.281, "c": 10.32}, "sites": [["K", "3a", 0, 0, 0], ["Sr", "9d", 0.5489, 0, 0], ["Cu", "3b", 0, 0, 0.5], ["Cu", "9e", 0.4365, 0, 0.5], ["Cl", "9e", 0.5959, 0, 0.5], ["Cl", "9e", 0.8457, 0, 0.5], ["Cl", "18f", 0.0305, 0.1969, 0.179]], "relaxed_in": "r²SCAN+U+rVV10 (U = 3 eV on Cu)", "before_relaxation": {"source": "a calculated one from the Alexandria database", "space_group": "R32", "cell": {"a": 14.311, "c": 10.989}, "sites": [["K", "3a", 0, 0, 0], ["Sr", "9d", 0.5512, 0, 0], ["Cu", "3b", 0, 0, 0.5], ["Cu", "9e", 0.437, 0, 0.5], ["Cl", "9e", 0.5979, 0, 0.5], ["Cl", "9e", 0.8451, 0, 0.5], ["Cl", "18f", 0.0313, 0.1983, 0.1838]]}}, "notes_on_the_results": {"notes": ["Through its 6 Cl, Sr shares edges with 2 Sr, and corners with 6 Cu. Through its 3 Cl, Cu1 shares corners with 6 Sr. Through its 3 Cl, Cu2 shares corners with 4 Sr. That count leaves out K.", "The SrCl₂ in the mixture lies 9 meV per atom below a measured form, which is in space group Fm-3m (COD 1541509).", "The magnetic order is undecided, since the lowest states are too close to rank with confidence.", "Occupations of the d shells' natural orbitals, out of 1 for each spin, with U = 3 eV on Cu: Cu1, majority 1.00 × 2, 0.99 × 2, 0.98 and minority 1.00 × 2, 0.98, 0.97 × 2; Cu2, majority 1.00 × 2, 0.99 × 2, 0.98 and minority 1.00 × 2, 0.99 × 2, 0.78.", "The electrons with a U may settle in several states, and this is the lowest that a search found in this cell.", "Its Fermi level lies less than 0.1 eV below a gap of about 3.5 eV, with 1 hole between them for every 20 atoms. A functional without exact exchange, or a high symmetry, can spread out a carrier that the real crystal traps.", "The crystal comes out as a metal with its U, which suits insulators: a U favours moments, and an order of charges or orbitals that would open a gap can be missed."]}, "run_times": {"relaxation_and_ground_state": ["The learned potential PET-MAD, first guess at the structure, which DFT may not use (20 atoms): 11 s on 4 vCPUs (Intel Xeon).", "r²SCAN+U+rVV10 single point, 14 runs (spin-polarised): from 6 s (20 atoms, 3×3×3 k-mesh, light settings) to 3.0 min (40 atoms, 108 k-points) on 16 vCPUs, summing to 8.2 min.", "r²SCAN+U+rVV10 single point (20 atoms, 28 k-points, light settings): 14 s on 4 vCPUs (AMD EPYC).", "r²SCAN+U+rVV10 relaxation (20 atoms, 80 k-points, spin-polarised, 5 steps): 26 s on 16 vCPUs (AMD EPYC).", "r²SCAN+U+rVV10 search for the lowest filling of the orbitals (20 atoms, 4 k-points, spin-polarised, light settings): 74 s on 4 vCPUs (AMD EPYC).", "r²SCAN+U+rVV10 single point with band energies, 2 runs (20 atoms, 6×6×6 k-mesh, spin-polarised): 32 s (bands at 15 k-points) and 2.1 min (bands at 66 k-points) on 16 vCPUs.", "Together these used 3.1 vCPU-hours."]}}